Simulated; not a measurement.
{"formula": "YScNiRu", "space_group": "P4mm", "property": "Mössbauer parameters", "of": {"nucleus": "99Ru"}, "method": {"name": "r²SCAN", "program": "dft", "known_error": "In our tests its isomer shifts missed 11 measured ones by 0.06 mm/s on average, of a range of 1.9."}, "notes": ["The parameters are for atoms at rest. Velocities are for the γ ray of 89.4 keV. The coupling is eQVzz, for the excited level's tabulated quadrupole moment Q of +231 mb (Stone, IAEA, INDC(NDS)-0833, 2021).", "The isomer shift is against Ru metal, from the density at the nucleus by a straight line that is fitted to the measured shifts of 11 sites. Four of those are complex ions, which we calculated in salts of our own choice. We haven't compared this nucleus's calculated couplings with measured ones."], "values": {"sites": {"Ru": {"isomer_shift_mm_per_s": -0.1, "quadrupole_coupling_mm_per_s": 0.2, "Vzz_1e21_V_per_m2": 2.55, "asymmetry": 0, "Vzz_axis": "along c (towards a neighbouring Ni)"}}}, "structure": {"cell": {"a": 3.298, "c": 6.482}, "sites": [["Y", "1a", 0, 0, 0], ["Sc", "1a", 0, 0, 0.4972], ["Ni", "1b", 0.5, 0.5, 0.7287], ["Ru", "1b", 0.5, 0.5, 0.2711]], "relaxed_in": "r²SCAN", "starting_structure": "a calculated one from the Alexandria database"}, "ground_state": {"method": "r²SCAN", "program": "dft", "energy_above_hull_meV_per_atom": 27, "magnetic_order": "none"}, "notes_on_the_results": {"notes": ["By Löwdin's projections, Ru's d orbitals hold 7.58 electrons, and dxy + dx²−y² − (dxz + dyz)/2 − dz² is −0.03, with z along the axis of Vzz. These counts move charge from anions to cations, so they compare only between sites with like neighbours, and to about 0.03 electron. A positive imbalance makes Vzz more positive, but uneven p orbitals, which aren't counted, often outweigh it."]}, "run_times": {"this_property": ["r²SCAN single point with electric field gradients (4 atoms, 13,824 k-points): 31 s on 16 vCPUs (AMD EPYC).", "r²SCAN single point with electric field gradients (4 atoms, 5,600 k-points): 48 s on 4 vCPUs (AMD EPYC).", "r²SCAN single point (4 atoms, 2,800 k-points): 36 s on 4 vCPUs (AMD EPYC).", "Together these used 14 vCPU-minutes."]}}